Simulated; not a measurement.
{"formula": "PbBeGeO4", "space_group": "Cm", "property": "band gap", "method": {"name": "HSE06, without phonons or spin–orbit coupling, but for the values that name the coupling", "program": "dft", "known_error": "In our tests on 56 compounds of Tl, Pb or Bi, HSE06 without spin–orbit coupling missed the measured gap by 0.5 eV on average, and was usually too wide."}, "notes": ["HSE06's band edges were sought on its k-mesh, at points where the ground state's bands lie at or near their edges, and where its own levels pointed to a narrower gap. So a place that symmetry doesn't fix is usually taken from those bands, and is only rough.", "The change that spin–orbit coupling makes to the gap is from HSE06 made self-consistent with it.", "In our tests on 16 gaps under 4 eV, HSE06 with the coupling was 0.2 eV narrower than measured on average, and it can be 1 eV narrower in an ionic crystal.", "Coordinates of k are in the reciprocal axes of the conventional cell."], "values": {"band_gap_eV": 5.16, "gap_type": "indirect", "valence_top_at": "near k = (0, 0.57, 0)", "conduction_bottom_at": "zone-boundary point k = (0.5, 0.5, 0)", "least_direct_gap_eV": 5.23, "least_direct_gap_at": "zone-boundary point k = (0.5, 0.5, 0)", "band_gap_with_spin_orbit_eV": 4.75, "least_direct_gap_with_spin_orbit_eV": 4.81}, "structure": {"cell": {"a": 8.621, "b": 5.358, "c": 4.897, "beta": 123.11}, "sites": [["Pb", "2a", 0, 0, 0], ["Be", "2a", 0.255, 0, 0.7236], ["Ge", "2a", 0.502, 0, 0.4703], ["O", "2a", 0.29, 0, 0.0844], ["O", "2a", 0.4576, 0, 0.7773], ["O", "4b", 0.1272, 0.2349, 0.4943]], "relaxed_in": "r²SCAN", "starting_structure": "a calculated one, made by putting other elements into a structure from the Materials Project or the Crystallography Open Database and relaxing it with the learned potential PET-OMat"}, "ground_state": {"method": "r²SCAN", "program": "dft", "energy_above_hull_meV_per_atom": 19, "band_gap_eV": 4.39, "band_gap_with_spin_orbit_eV": 4.01, "magnetic_order": "none"}, "run_times": {"this_property": ["HSE06 single point with band energies, 2 runs (7 atoms): 10 s (45 k-points, bands at 4 k-points) and 15 s (60 k-points, bands at 6 k-points) on 16 vCPUs.", "HSE06+SOC single point with band energies (7 atoms, 45 k-points, bands at 4 k-points): 84 s on 16 vCPUs (Intel Xeon).", "Together these used 29 vCPU-minutes."]}}